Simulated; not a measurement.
{"material": "amorphous Zn₅₈Ga₃₂Si₁₀ oxide", "nominal_atomic_percent": {"Ga": 14.16, "O": 55.75, "Si": 4.42, "Zn": 25.66}, "how_its_cells_were_made": "The learned potential PET-MAD-S 1.6 cooled 6 melts of about 99 atoms (starting temperature 2900 to 3200 K) at 65 to 70 K/ps, with its pressure corrected to DFT's, to 45% of their starting temperature, and then to 300 K in a few ps. VASP, in r²SCAN+rVV10 without spin, then relaxed each glass's atoms and volume at 0 K. Springs kept the hot anions from pairing. So fast a quench leaves more disorder than a real glass has, and the composition may really crystallise or unmix.", "cells": 6, "density": {"method": "The volume that VASP's r²SCAN+rVV10 gave after the learned potential's quench.", "known_error": "It was 4% from the measured density (root mean square) in 45 oxide glasses and dense films.", "g_per_cm3": 5.01}, "thermal_conductivity": {"method": "Calculated by the harmonic theory of Allen and Feldman, in r²SCAN+rVV10 without spin, by our plane-wave PAW DFT code. That relaxed each cell's atoms again at its volume, to 0.003 eV/Å, and found its force constants by perturbation theory, at 500 eV and Γ. They were interpolated to 4×4×4 wavevectors, with the long-ranged forces of the Born charges. A mode's diffusivity sums its couplings to the others by the heat flux, and we gave that sum's delta function a Gaussian's standard deviation of 1 to 1.1 meV, which is four spacings of the lower half of the modes. The modes have Bose–Einstein statistics, and the structure is frozen at every temperature. Anharmonicity, the long free paths of sound waves, any electrons' heat and a film's interfaces are left out.", "known_error": "It usually reads low, and it failed its check on films. For about 55 bulk oxide glasses at room temperature, it gave a median 0.8 of the measured value, and 0.65 to 1.1 for eight in ten. About a quarter of those were measured as diffusivities, which we multiplied by our own heat capacities. For 19 oxide and nitride films the median was 0.8 too, but that range was 0.5 to 1.6, and it predicted the changes between one laboratory's films no better than assuming none. In–Zn and In–Ga–Zn oxides read 0.45 to 0.75, and no oxide of Hf or Zr could be checked. Other temperatures are nearly unchecked, and the cold values can be much lower still, as Si₃N₄'s was at 100 K.", "numerical_tests": "In tests on three to fourteen oxide cells each, other k-points, a higher cutoff or HSE06 moved the value at 300 K by under 2%. Twice the atoms moved Al₂O₃'s by 2%, and SiO₂'s by −1 ± 8%. VASP's force constants, with our own sum, agreed within 3% in two cells.", "at_300_k_w_per_m_k": 0.736, "its_standard_error_over_the_cells": 0.01, "by_cell_at_300_k_w_per_m_k": {"1": 0.713, "2": 0.74, "3": 0.726, "4": 0.735, "5": 0.706, "6": 0.797}, "thermal_diffusivity_at_300_k_mm2_per_s": 0.288, "by_temperature_w_per_m_k": {"100 K": 0.448, "150 K": 0.571, "200 K": 0.649, "250 K": 0.701, "300 K": 0.736, "400 K": 0.78, "500 K": 0.804, "600 K": 0.819}}, "minimum_thermal_conductivity": {"method": "Cahill and Pohl's formula, for comparison, with the speeds of sound from Voigt's averages of VASP's r²SCAN+rVV10 elastic constants. For those a learned potential proposed how the ions follow a strain.", "known_error": "For about 75 oxides and nitrides, the value at 300 K was a median 1.0 times the measured one, and 0.7 to 1.6 for eight in ten. Such cells' Young's moduli average about a fifth under the measured ones, so the speeds are probably a tenth low.", "longitudinal_and_transverse_speeds_km_per_s": [5.19, 2.65], "at_300_k_w_per_m_k": 0.97, "at_high_temperature_w_per_m_k": 1.1}, "thermodynamics": {"method": "Our harmonic sums over the same r²SCAN+rVV10 modes of our DFT code, at constant volume.", "known_error": "They weren't checked against measurements. They leave out anharmonicity, expansion, the glass transition and the configurational entropy.", "heat_capacity_j_per_g_k": {"100 K": 0.233, "150 K": 0.333, "200 K": 0.41, "250 K": 0.468, "300 K": 0.511, "400 K": 0.568, "500 K": 0.601, "600 K": 0.622}, "vibrational_entropy_at_300_k_j_per_k_and_mole_of_atoms": 21.1, "zero_point_energy_mev_per_atom": 68.2}, "vibrations": {"method": "Our sums over the same harmonic r²SCAN+rVV10 modes and Allen–Feldman diffusivities of our DFT code, with the cells pooled. A participation ratio is 1 where all atoms share a mode's energy equally.", "known_error": "They weren't checked against measurements. In four cells of various glasses, VASP's wavenumbers agreed within about 5 cm⁻¹ (root mean square). So small a cell describes the lowest band poorly, and overstates a localised mode's participation ratio.", "columns": ["per cent of the modes", "their mean diffusivity in mm²/s", "per cent of the conductivity at 300 K", "their mean participation ratio at Γ", "per cent of the infrared intensity at Γ, by the Born charges of every cell"], "by_wavenumber_per_cm": {"0 to 100": [10.8, 0.511, 25.3, 0.28, 1.2], "100 to 200": [22.2, 0.38, 37.2, 0.37, 5.0], "200 to 300": [15.5, 0.267, 17.1, 0.4, 9.9], "300 to 400": [11.4, 0.174, 7.3, 0.28, 15.0], "400 to 500": [10.4, 0.154, 5.0, 0.21, 17.9], "500 to 600": [10.6, 0.162, 4.6, 0.2, 16.3], "600 to 700": [8.9, 0.128, 2.5, 0.13, 11.2], "700 to 800": [4.1, 0.061, 0.5, 0.05, 5.2], "800 to 900": [2.3, 0.04, 0.1, 0.05, 5.2], "900 to 1000": [2.8, 0.096, 0.3, 0.06, 9.7], "1000 to 1100": [0.8, 0.051, 0.0, 0.03, 3.2], "1100 to 1200": [0.1, 0.017, 0.0, 0.02, 0.2]}}, "dielectric_response": {"method": "Perturbation theory in r²SCAN+rVV10 by our DFT code, on a shifted 2×2×2 mesh, with the ions' part from the harmonic modes at Γ. One soft mode can dominate that part in a cell, so these are medians over every cell.", "known_error": "These weren't themselves checked against measurements. In 356 oxide cells both constants were a median 2% above those of a method in VASP, whose static constant erred by about 25% against measured oxides. That one was 1.6 to 1.8 times too high for five of nine films with much La or Zr, and only 0.4 to 0.6 of the four highest measured constants, those of Nb₂O₅, SrTa₂O₆, LaLuO₃ and a bismuth borate.", "electronic_dielectric_constant": 3.59, "static_dielectric_constant": 10.7, "mean_born_charges_e": {"Ga": 2.84, "O": -1.94, "Si": 3.22, "Zn": 2.09}}, "run_times": ["r²SCAN+rVV10 relaxation, perturbation theory with a field and Allen–Feldman sums in our DFT code, 6 runs (97 to 102 atoms): 470 to 656 s each on 16 vCPUs (AMD EPYC)."]}